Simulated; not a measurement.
{"material": "amorphous Ta₅₆Sc₄₄ oxide", "nominal_atomic_percent": {"O": 67.32, "Sc": 14.38, "Ta": 18.3}, "how_its_cells_were_made": "The learned potential PET-MAD-S 1.6 cooled 6 melts of about 98 atoms (starting temperature 4100 to 4400 K) at 90 to 96 K/ps, with its pressure corrected to DFT's, to 45% of their starting temperature, and then to 300 K in a few ps. VASP, in r²SCAN+rVV10 without spin, then relaxed each glass's atoms and volume at 0 K. Springs kept the hot anions from pairing. So fast a quench leaves more disorder than a real glass has, and the composition may really crystallise or unmix.", "cell": "Number 4 of 6. One cell's values scatter about the glass's.", "atoms_in_the_cell": {"O": 66, "Sc": 14, "Ta": 18}, "structure": {"method": "A learned potential's quench, last relaxed in r²SCAN+rVV10 by our DFT code.", "cubic_cell_side_angstrom": 10.813, "positions_angstrom": {"O": [[4.21, 1.0, 7.98], [8.14, 1.0, 6.15], [3.95, 7.83, 6.2], [9.55, 1.31, 8.73], [6.76, 2.31, 8.19], [3.75, 5.67, 7.28], [0.63, 10.37, 3.05], [3.53, 4.9, 10.09], [1.64, 10.45, 8.65], [2.63, 2.1, 5.85], [7.84, 3.43, 4.82], [10.72, 6.87, 8.98], [7.02, 10.28, 8.08], [4.86, 2.33, 0.69], [7.46, 8.54, 10.31], [5.48, 5.12, 4.5], [8.24, 0.4, 2.9], [8.35, 6.54, 8.78], [0.58, 2.1, 3.0], [2.35, 4.72, 5.13], [9.53, 8.73, 1.49], [1.47, 2.34, 8.04], [5.31, 7.52, 4.32], [2.03, 5.2, 1.84], [7.61, 4.25, 10.23], [2.38, 7.54, 8.47], [8.53, 3.83, 7.5], [2.64, 10.23, 5.98], [3.09, 2.71, 2.89], [8.1, 6.43, 3.83], [10.22, 3.97, 9.12], [3.1, 0.14, 3.5], [2.1, 8.08, 4.58], [0.64, 8.22, 6.71], [6.78, 7.25, 6.44], [1.17, 7.81, 2.02], [0.64, 8.55, 10.5], [7.01, 4.95, 1.94], [5.63, 2.0, 5.74], [9.57, 2.79, 0.22], [9.77, 9.4, 8.8], [7.45, 9.16, 4.26], [4.44, 5.74, 2.02], [9.3, 6.11, 6.2], [6.19, 10.29, 1.39], [2.24, 10.49, 0.98], [3.77, 8.39, 2.63], [10.01, 8.31, 4.33], [9.44, 6.09, 0.92], [7.7, 2.6, 1.73], [4.96, 10.19, 9.95], [10.58, 0.54, 0.66], [0.15, 5.72, 3.91], [5.13, 10.34, 4.93], [6.47, 7.73, 1.88], [8.63, 8.98, 6.71], [5.74, 1.5, 3.24], [7.15, 1.3, 10.31], [9.71, 3.92, 2.63], [10.78, 0.06, 6.42], [6.06, 4.76, 6.95], [0.89, 5.26, 7.26], [0.0, 3.38, 5.36], [1.92, 2.39, 0.54], [5.42, 7.32, 9.07], [3.54, 7.52, 0.07]], "Sc": [[10.24, 7.02, 2.68], [9.33, 7.71, 10.37], [9.3, 4.72, 4.61], [3.41, 3.75, 0.96], [7.75, 9.36, 2.24], [1.2, 4.11, 3.35], [7.2, 8.14, 8.33], [5.56, 8.63, 0.22], [2.06, 6.83, 6.28], [4.13, 1.6, 4.44], [6.95, 0.44, 4.59], [9.56, 1.71, 2.12], [0.45, 2.15, 9.96], [0.77, 9.53, 4.99]], "Ta": [[3.78, 6.42, 9.07], [0.76, 8.72, 8.56], [1.46, 3.64, 6.39], [6.28, 1.42, 1.43], [2.03, 1.14, 2.27], [2.89, 7.0, 1.72], [0.53, 9.69, 1.22], [8.41, 7.83, 5.22], [9.19, 10.8, 7.34], [8.59, 4.38, 1.12], [6.89, 3.2, 6.39], [6.05, 6.2, 2.93], [5.24, 6.27, 6.0], [8.38, 2.87, 9.24], [2.51, 0.74, 7.32], [9.78, 5.53, 8.0], [5.9, 0.6, 8.97], [3.91, 8.95, 4.55]]}}, "density": {"method": "The volume that VASP's r²SCAN+rVV10 gave after the learned potential's quench.", "known_error": "It was 4% from the measured density (root mean square) in 45 oxide glasses and dense films.", "g_per_cm3": 6.49}, "thermal_conductivity": {"method": "Calculated by the harmonic theory of Allen and Feldman, in r²SCAN+rVV10 without spin, by our plane-wave PAW DFT code. That relaxed the cell's atoms again at its volume, to 0.003 eV/Å, and found its force constants by perturbation theory, at 500 eV and Γ. They were interpolated to 4×4×4 wavevectors, with the long-ranged forces of the Born charges. A mode's diffusivity sums its couplings to the others by the heat flux, and we gave that sum's delta function a Gaussian's standard deviation of 1.2 meV, which is four spacings of the lower half of the modes. The modes have Bose–Einstein statistics, and the structure is frozen at every temperature. Anharmonicity, the long free paths of sound waves, any electrons' heat and a film's interfaces are left out.", "known_error": "It usually reads low, and it failed its check on films. For about 55 bulk oxide glasses at room temperature, it gave a median 0.8 of the measured value, and 0.65 to 1.1 for eight in ten. About a quarter of those were measured as diffusivities, which we multiplied by our own heat capacities. For 19 oxide and nitride films the median was 0.8 too, but that range was 0.5 to 1.6, and it predicted the changes between one laboratory's films no better than assuming none. In–Zn and In–Ga–Zn oxides read 0.45 to 0.75, and no oxide of Hf or Zr could be checked. Other temperatures are nearly unchecked, and the cold values can be much lower still, as Si₃N₄'s was at 100 K.", "at_300_k_w_per_m_k": 0.814, "along_x_y_and_z_at_300_k_w_per_m_k": [0.797, 0.826, 0.82], "by_temperature_w_per_m_k": {"100 K": 0.39, "150 K": 0.552, "200 K": 0.669, "250 K": 0.754, "300 K": 0.814, "400 K": 0.89, "500 K": 0.933, "600 K": 0.959}}, "dielectric_response": {"method": "Perturbation theory in r²SCAN+rVV10 by our DFT code, on a shifted 2×2×2 mesh, with the ions' part from the harmonic modes at Γ. One soft mode can dominate that part in a cell.", "known_error": "These weren't themselves checked against measurements. In 356 oxide cells both constants were a median 2% above those of a method in VASP, whose static constant erred by about 25% against measured oxides. That one was 1.6 to 1.8 times too high for five of nine films with much La or Zr, and only 0.4 to 0.6 of the four highest measured constants, those of Nb₂O₅, SrTa₂O₆, LaLuO₃ and a bismuth borate.", "electronic_dielectric_constant": 4.35, "static_dielectric_constant": 20.1, "mean_born_charges_e": {"O": -2.48, "Sc": 4.0, "Ta": 5.99}}, "run_times": ["r²SCAN+rVV10 relaxation, perturbation theory with a field and Allen–Feldman sums in our DFT code (98 atoms): 586 s on 16 vCPUs (AMD EPYC)."]}